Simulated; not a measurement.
{"formula": "B8O", "space_group": "Cm", "property": "phonon spectrum", "method": {"name": "harmonic phonons by finite displacements in r²SCAN", "program": "The DFT code for the forces and phonopy 4.13 for the interpolation, with our own scripts for the force constants and sums", "known_error": "In our tests of r²SCAN on insulators without moments, the highest optical frequency at Γ, without any longitudinal shift, was typically 1.3% from the measured one (91 crystals) and the entropy at 298 K 1.2% (62), with nine in ten within about 6 and 4%, but one soft polar mode was 30% too low."}, "notes": ["The force constants are from frozen waves at 6 distinct wavevectors, on a superlattice that is at least 10 Å across.", "The LO–TO splitting is from Born charges and ε∞ found by perturbation theory with r²SCAN.", "The sums over the modes are given whether or not the crystal survives to each temperature, and leave out anharmonicity and thermal expansion.", "An instability between the calculated wavevectors could be missed, as could a weak one to a uniform strain.", "The Debye temperature is that of a Debye spectrum with the same mean frequency, and can lie far from the usual one, which rests on the sound waves.", "The dispersion's lines are in the reciprocal axes of the conventional cell, and run from Γ up to the wave that doubles the primitive cell. A point with * is interpolated, which is least sure for the lowest branches, and can make a real mode imaginary. At ζ = 0 the longitudinal modes have their shift for that direction.", "Wavevectors q are in the reciprocal axes of the conventional cell.", "The remaining notes are on the crystal's structure and ground state.", "The gap in r²SCAN is typically 20 to 30% too narrow, by our tests."], "values": {"has_imaginary_modes": false, "highest_frequency_cm-1": 1176, "optical_frequencies_at_gamma_cm-1": [249, 284, 291, 371, 404, 409, 445, 490, 500, 502, 510, 521, 541, 543, 544, 548, 555, 557, 560, 572, 583, 593, 603, 606, 609, 629, 633, 652, 661, 697, 706, 712, 717, 724, 732, 752, 758, 762, 762, 770, 770, 781, 787, 798, 805, 806, 816, 820, 822, 822, 837, 850, 855, 863, 872, 880, 882, 896, 902, 903, 919, 920, 935, 1041, 1055, 1070, 1089, 1090, 1107, 1118, 1120, 1125, 1135, 1136, 1142, 1151, 1166, 1172], "frequencies_at_zone_boundary_cm-1": {"q = (0, 0, 1/2)": [134, 157, 167, 179, 242, 288, 363, 379, 402, 439, 479, 493, 501, 509, 519, 527, 530, 553, 553, 558, 567, 567, 580, 588, 603, 612, 618, 621, 628, 633, 633, 652, 682, 711, 711, 719, 726, 741, 749, 754, 757, 765, 770, 783, 789, 792, 794, 806, 809, 812, 822, 822, 831, 838, 844, 853, 862, 868, 874, 886, 890, 903, 904, 919, 922, 931, 1045, 1054, 1073, 1093, 1104, 1115, 1119, 1125, 1129, 1133, 1135, 1146, 1154, 1163, 1174], "q = (1/2, 1/2, 1/2)": [219, 271, 278, 286, 312, 343, 368, 392, 408, 429, 442, 460, 475, 500, 522, 528, 539, 548, 555, 565, 570, 582, 594, 599, 602, 613, 618, 624, 636, 647, 649, 653, 663, 674, 692, 709, 716, 730, 737, 744, 746, 758, 764, 765, 773, 784, 788, 791, 804, 812, 813, 819, 820, 836, 841, 857, 860, 881, 882, 890, 894, 899, 907, 916, 937, 944, 1020, 1041, 1089, 1095, 1108, 1118, 1125, 1129, 1134, 1136, 1141, 1148, 1155, 1159, 1172], "q = (1/2, 1/2, 0)": [241, 260, 298, 299, 320, 339, 344, 366, 407, 429, 440, 463, 474, 486, 518, 528, 538, 560, 566, 568, 578, 585, 600, 602, 607, 610, 617, 628, 630, 639, 650, 657, 661, 673, 689, 703, 712, 730, 741, 743, 749, 756, 763, 766, 774, 778, 786, 793, 803, 807, 814, 824, 826, 836, 840, 863, 868, 870, 876, 883, 890, 904, 907, 927, 932, 944, 1022, 1040, 1078, 1098, 1114, 1116, 1125, 1129, 1134, 1137, 1145, 1150, 1153, 1156, 1172], "q = (1, 0, 1/2)": [251, 267, 274, 302, 320, 343, 347, 368, 379, 392, 399, 401, 430, 484, 516, 527, 542, 554, 557, 560, 580, 591, 599, 614, 622, 628, 631, 643, 647, 655, 657, 668, 671, 679, 694, 711, 720, 730, 740, 745, 749, 749, 758, 759, 769, 776, 779, 787, 799, 811, 814, 825, 838, 838, 856, 859, 865, 865, 880, 886, 901, 905, 916, 923, 934, 941, 1035, 1061, 1071, 1091, 1098, 1116, 1117, 1123, 1128, 1139, 1143, 1145, 1149, 1162, 1175], "q = (1, 0, 0)": [273, 280, 281, 306, 314, 322, 323, 337, 370, 409, 410, 429, 457, 483, 505, 519, 547, 550, 555, 567, 580, 588, 603, 607, 620, 631, 639, 645, 646, 649, 654, 655, 671, 683, 686, 697, 725, 726, 731, 743, 744, 746, 755, 760, 763, 780, 790, 797, 800, 814, 822, 837, 839, 843, 856, 859, 865, 866, 885, 887, 899, 905, 907, 920, 933, 937, 1035, 1063, 1071, 1089, 1094, 1112, 1116, 1123, 1130, 1139, 1140, 1145, 1151, 1163, 1176]}, "dispersion_cm-1": {"(ζ, 0, 0)": {"ζ = 0": [0, 0, 0, 249, 284, 291, 371, 406, 409, 445, 490, 500, 502, 510, 521, 541, 543, 544, 548, 555, 557, 560, 572, 583, 593, 603, 606, 609, 629, 633, 652, 661, 697, 706, 712, 717, 724, 732, 752, 757, 762, 763, 770, 770, 781, 787, 798, 805, 806, 816, 822, 822, 823, 837, 850, 855, 863, 872, 880, 882, 896, 902, 903, 919, 919, 935, 1041, 1055, 1070, 1089, 1090, 1107, 1118, 1120, 1125, 1135, 1136, 1142, 1151, 1166, 1172], "ζ = 1/2*": [168, 168, 243, 274, 277, 329, 373, 410, 418, 423, 429, 430, 449, 451, 503, 513, 522, 552, 558, 587, 587, 606, 607, 611, 615, 619, 625, 627, 640, 643, 652, 653, 656, 668, 687, 713, 722, 728, 745, 747, 759, 761, 769, 775, 781, 782, 789, 798, 804, 818, 818, 830, 832, 843, 853, 857, 865, 871, 883, 886, 893, 903, 908, 913, 924, 939, 1038, 1059, 1071, 1089, 1092, 1110, 1116, 1123, 1132, 1132, 1140, 1140, 1153, 1164, 1173], "ζ = 1": [273, 280, 281, 306, 314, 322, 323, 337, 370, 409, 410, 429, 457, 483, 505, 519, 547, 550, 555, 567, 580, 588, 603, 607, 620, 631, 639, 645, 646, 649, 654, 655, 671, 683, 686, 697, 725, 726, 731, 743, 744, 746, 755, 760, 763, 780, 790, 797, 800, 814, 822, 837, 839, 843, 856, 859, 865, 866, 885, 887, 899, 905, 907, 920, 933, 937, 1035, 1063, 1071, 1089, 1094, 1112, 1116, 1123, 1130, 1139, 1140, 1145, 1151, 1163, 1176]}, "(0, ζ, 0)": {"ζ = 0": [0, 0, 0, 250, 284, 291, 371, 404, 409, 445, 491, 502, 504, 510, 521, 541, 543, 544, 548, 555, 557, 560, 572, 583, 593, 603, 606, 609, 630, 633, 652, 661, 698, 706, 713, 717, 724, 732, 753, 758, 762, 762, 770, 771, 781, 787, 798, 805, 806, 816, 820, 822, 822, 837, 850, 855, 863, 872, 880, 882, 897, 902, 904, 919, 920, 935, 1041, 1066, 1070, 1090, 1095, 1118, 1120, 1125, 1133, 1135, 1141, 1142, 1151, 1166, 1172], "ζ = 1/2*": [246, 256, 262, 305, 318, 339, 344, 382, 402, 423, 429, 458, 468, 496, 520, 529, 538, 555, 563, 569, 583, 599, 600, 603, 614, 618, 624, 629, 643, 644, 651, 658, 668, 677, 692, 704, 711, 719, 734, 740, 745, 751, 755, 763, 770, 779, 782, 793, 796, 805, 815, 825, 833, 837, 843, 858, 868, 873, 882, 886, 894, 898, 905, 925, 934, 944, 1022, 1040, 1079, 1098, 1115, 1120, 1123, 1129, 1132, 1139, 1143, 1152, 1152, 1157, 1172], "ζ = 1": [273, 280, 281, 306, 314, 322, 323, 337, 370, 409, 410, 429, 457, 483, 505, 519, 547, 550, 555, 567, 580, 588, 603, 607, 620, 631, 639, 645, 646, 649, 654, 655, 671, 683, 686, 697, 725, 726, 731, 743, 744, 746, 755, 760, 763, 780, 790, 797, 800, 814, 822, 837, 839, 843, 856, 859, 865, 866, 885, 887, 899, 905, 907, 920, 933, 937, 1035, 1063, 1071, 1089, 1094, 1112, 1116, 1123, 1130, 1139, 1140, 1145, 1151, 1163, 1176]}, "(0, 0, ζ)": {"ζ = 0": [0, 0, 0, 249, 284, 291, 371, 404, 409, 445, 490, 500, 502, 510, 521, 541, 543, 544, 548, 555, 557, 560, 572, 584, 593, 603, 606, 609, 629, 634, 652, 661, 697, 706, 712, 717, 724, 732, 752, 757, 762, 762, 770, 770, 781, 787, 798, 805, 806, 816, 821, 822, 823, 837, 850, 855, 863, 872, 880, 883, 896, 902, 903, 919, 919, 935, 1047, 1055, 1070, 1089, 1107, 1118, 1119, 1125, 1125, 1135, 1136, 1148, 1152, 1166, 1172], "ζ = 1/4*": [78, 84, 135, 222, 234, 328, 357, 394, 419, 424, 485, 497, 499, 513, 518, 531, 535, 547, 552, 554, 563, 576, 578, 584, 595, 600, 616, 617, 626, 632, 640, 669, 691, 705, 712, 717, 721, 737, 754, 756, 757, 765, 770, 776, 785, 790, 797, 806, 810, 813, 818, 824, 825, 841, 844, 853, 864, 871, 874, 886, 893, 903, 903, 919, 921, 933, 1046, 1055, 1072, 1091, 1106, 1116, 1120, 1125, 1127, 1135, 1136, 1147, 1153, 1165, 1173], "ζ = 1/2": [134, 157, 167, 179, 242, 288, 363, 379, 402, 439, 479, 493, 501, 509, 519, 527, 530, 553, 553, 558, 567, 567, 580, 588, 603, 612, 618, 621, 628, 633, 633, 652, 682, 711, 711, 719, 726, 741, 749, 754, 757, 765, 770, 783, 789, 792, 794, 806, 809, 812, 822, 822, 831, 838, 844, 853, 862, 868, 874, 886, 890, 903, 904, 919, 922, 931, 1045, 1054, 1073, 1093, 1104, 1115, 1119, 1125, 1129, 1133, 1135, 1146, 1154, 1163, 1174]}}, "density_of_states": {"bin_width_cm-1": 100, "percent_of_modes": [0, 1, 4, 6, 6, 11, 15, 16, 16, 6, 5, 13]}, "mean_frequency_cm-1": 740, "mean_frequency_by_element_cm-1": {"B": 752, "O": 645}, "debye_temperature_of_the_mean_frequency_K": 1420, "widest_gap_cm-1": 73, "branch_groups": [{"branches": 66, "range_cm-1": [0, 947], "kinetic_energy_percent": {"B": 89, "O": 11}}, {"branches": 15, "range_cm-1": [1020, 1176], "kinetic_energy_percent": {"B": 87, "O": 13}}], "zero_point_energy_meV_per_atom": 137.6, "vibrational_free_energy_meV_per_atom": {"50 K": 138, "100 K": 138, "200 K": 136, "298 K": 133, "600 K": 100, "1000 K": 11}, "vibrational_entropy_J_per_K_mol_atoms": {"50 K": 0.0, "100 K": 0.3, "200 K": 2.1, "298 K": 5.2, "600 K": 15.7, "1000 K": 26.4}, "isochoric_heat_capacity_J_per_K_mol_atoms": {"50 K": 0.1, "100 K": 1.0, "200 K": 5.2, "298 K": 10.3, "600 K": 19.1, "1000 K": 22.5}, "isochoric_specific_heat_at_298_K_J_per_g_K": 0.904, "mean_on_site_force_constant_N_per_m": {"B": 397, "O": 474}, "rms_displacement_along_one_axis_at_298_K_Å": {"B": 0.056, "O": 0.055}, "rms_displacement_along_one_axis_at_0_K_Å": {"B": 0.049, "O": 0.046}, "rms_displacement_by_axis_at_298_K_Å": {"B": {"a": 0.056, "b": 0.056, "c": 0.056}, "O": {"a": 0.066, "b": 0.047, "c": 0.047}}}, "structure": {"cell": {"a": 8.77, "b": 5.301, "c": 9.117, "beta": 110.2}, "sites": [["B", "2a", 0, 0, 0], ["B", "2a", 0.0739, 0, 0.655], ["B", "2a", 0.2031, 0, 0.9864], ["B", "2a", 0.3724, 0, 0.1438], ["B", "2a", 0.4973, 0, 0.4758], ["B", "2a", 0.5792, 0, 0.1527], ["B", "2a", 0.7053, 0, 0.4829], ["B", "2a", 0.8664, 0, 0.6534], ["B", "4b", 0.0023, 0.2204, 0.2065], ["B", "4b", 0.0751, 0.2609, 0.9216], ["B", "4b", 0.0768, 0.2349, 0.4134], ["B", "4b", 0.2022, 0.1659, 0.8186], ["B", "4b", 0.2068, 0.3305, 0.3138], ["B", "4b", 0.3672, 0.3344, 0.8245], ["B", "4b", 0.3714, 0.1698, 0.3094], ["B", "4b", 0.4949, 0.2373, 0.7179], ["O", "2a", 0.1029, 0, 0.5047], ["O", "2a", 0.4654, 0, 0.6264], ["O", "2a", 0.6107, 0, 0.0067]], "relaxed_in": "r²SCAN", "starting_structure": "a calculated one from the Materials Project"}, "ground_state": {"method": "r²SCAN", "program": "dft", "energy_above_hull_meV_per_atom": 20, "magnetic_order": "none"}, "notes_on_the_results": {"notes": ["The optical frequencies at Γ are without the shift of the longitudinal modes, which takes none above the highest.", "The zone's boundary is listed only where a wave doubles the cell. The softest mode there has 83% of its kinetic energy on B and 17% on O, and moves the atoms mostly along b."]}, "run_times": {"this_property": ["r²SCAN single point, 395 runs: from 6 s (27 atoms, 144 k-points) to 56 s (54 atoms, 72 k-points) on 16 vCPUs, summing to 1.9 h.", "r²SCAN DFPT permittivity and Born charges with their ground state (27 atoms, 75 k-points, further k-points of its own for the field's response): 45 s on 4 vCPUs (Intel Xeon 6975P-C).", "phonopy, phonon spectrum and thermal properties from given force constants (27 atoms): 28 s on 4 vCPUs (AMD EPYC).", "phonopy, phonon density of states from given force constants (27 atoms): 13 s on 4 vCPUs (AMD EPYC).", "phonopy, phonon dispersion from given force constants (27 atoms): 3 s on 4 vCPUs (AMD EPYC).", "Together these used 30 vCPU-hours."]}}